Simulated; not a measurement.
{"formula": "K3PtIn3O8", "space_group": "R-3m", "property": "refractive index and optical absorption", "method": {"name": "r²SCAN by independent particles, moved to HSE06's gap, without excitons, local fields, phonons or spin–orbit coupling", "program": "dft", "known_error": "In our tests on 54 crystals with direct gaps over 1.2 eV, it missed the refractive index measured below the gap by 3% on average, while Abbe numbers were about a quarter too high, and absorption near the edge was often only half the measured."}, "notes": ["If p, d or f levels of Pt form a band edge, spin–orbit coupling mixes them, which can brighten a weak or forbidden transition, though not one that parity forbids, and can shrink the spread between polarisations.", "If this gap lies between the filled and the empty d levels of Pt, excitations within that shell can absorb light far below it.", "The onsets share the error of HSE06's gap. We have no test on such crystals, and in our tests on nine compounds of Pd, Pt or Ir without moments, none an oxide, fluoride or chloride, HSE06 missed the measured gap by 0.3 eV on average, either way.", "The remaining notes are on the crystal's structure and ground state.", "The gap of an oxide of Zn, Cd, In or tetravalent Sn in r²SCAN is often half the real one.", "With spin–orbit coupling a gap in r²SCAN is usually too narrow, so it needn't be nearer the real one than the gap without."], "caution": "Some of these results are doubtful; see the notes after them.", "values": {"refractive_index_at_long_wavelengths": 1.93, "electronic_permittivity": 3.74, "refractive_index_at_589_nm": 1.98, "refractive_index_at_589_nm_by_polarisation": {"across c": 2.04, "along c": 1.87}, "birefringence_at_long_wavelengths": 0.145, "birefringence_at_589_nm": 0.165, "abbe_number": 26, "onset_of_direct_absorption_at_1_per_μm_eV": 4.14, "onset_above_band_gap_eV": 0.51, "onset_of_direct_absorption_at_10_per_μm_eV": 4.95, "direct_absorption_at_589_nm_per_μm": 0, "efficiency_of_an_ideal_solar_cell_0.5_μm_thick_by_direct_absorption_percent": 0.1}, "structure": {"cell": {"a": 6.51, "c": 18.417}, "sites": [["K", "9d", 0.5, 0, 0.5], ["Pt", "3a", 0, 0, 0], ["In", "9e", 0.5, 0, 0], ["O", "6c", 0, 0, 0.2722], ["O", "18h", 0.1561, 0.8439, 0.0575]], "relaxed_in": "r²SCAN", "starting_structure": "a guess, made by putting other elements into another crystal's structure, and relaxing or resizing it with learned potentials"}, "ground_state": {"method": "r²SCAN", "program": "dft", "energy_above_hull_meV_per_atom": 0, "magnetic_order": "none"}, "notes_on_the_results": {"notes": ["Every transition is moved up by 1.03 eV, which makes the least direct gap 3.72 eV, as in HSE06. The band gap in HSE06 is 3.63 eV, and without phonons nothing is absorbed between the two.", "The transition across r²SCAN's least direct gap, at Γ, is forbidden or nearly so: its Kane energy 2|p|²/m is under 0.01 eV. The first transition at that point whose mean Kane energy is 1 eV or more lies 1.28 eV higher.", "Direct absorption that is under 1 per μm, but can still matter in a thick piece, begins at the least direct gap of 3.72 eV.", "Some polarisation reaches 1 per μm at 4.14 eV, and at 4.66 eV all of them do, a spread of 0.52 eV. By axis, it is first reached at 4.14 eV across c and 4.66 eV along c. In between, the strongest absorption falls back to 1.0 per μm, at 4.50 eV.", "Up to 11 eV, the mean ε₂, smoothed by 0.1 eV, has peaks of 5.5 at 6.1 eV, 4.5 at 7.0 eV and 2.9 at 10.1 eV.", "Spin–orbit coupling, which is left out, narrows the least direct gap by 0.15 eV, and may move the onsets by as much."]}, "run_times": {"this_property": ["HSE06 single point with band energies (15 atoms, 50 k-points, bands at 3 k-points): 20 s on 16 vCPUs (AMD EPYC).", "r²SCAN single point with independent-particle optics (15 atoms, 108 k-points, 119 bands, k·p interpolation between the k-points): 43 s on 4 vCPUs (Intel Xeon).", "r²SCAN single point with independent-particle optics (15 atoms, 108 k-points, 1 k-point for the optics, 30 empty bands): 16 s on 4 vCPUs (Intel Xeon).", "Together these used 9.3 vCPU-minutes."]}}